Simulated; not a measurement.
{"formula": "Y5IrS4", "space_group": "I4/mmm", "property": "Bader charges", "method": {"name": "r²SCAN, with Bader's analysis of the density", "program": "our DFT code", "known_error": "In our tests on over 100 crystals, our DFT code's and VASP's mean charges of an element differed by 0.01 e in the median, and by about 0.3 e at most, in perchlorates, where our DFT code's match a calculation with all the electrons."}, "notes": ["Sites are numbered by element in the order of the structure's list, and are given only where an element's atoms differ by 0.05 e or more.", "A Bader charge is not an oxidation state: in a salt it's usually smaller, and in an alloy it also counts how the atoms share the space.", "Our own script averages the atoms' charges, and gives any maximum of the density on a bond between two like atoms of a non-metal or metalloid to those atoms.", "Electrons between the atoms, as in an electride, count as an atom's unless the density has a maximum there.", "The values leave out spin–orbit coupling."], "values": {"mean_charges_e": {"Y": 1.76, "Ir": -2.2, "S": -1.65}, "charges_of_unlike_sites_e": {"Y1": 1.71, "Y2": 1.74, "Y3": 1.8, "S1": -1.58, "S2": -1.71}, "mean_basin_volumes_Å3": {"Y": 15.2, "Ir": 32.6, "S": 27.4}}, "structure": {"cell": {"a": 3.939, "c": 28.127}, "sites": [["Y", "2a", 0, 0, 0], ["Y", "4e", 0, 0, 0.2039], ["Y", "4e", 0, 0, 0.4032], ["Ir", "2b", 0, 0, 0.5], ["S", "4e", 0, 0, 0.1049], ["S", "4e", 0, 0, 0.3027]], "relaxed_in": "r²SCAN", "starting_structure": "a calculated one from the Alexandria database"}, "ground_state": {"method": "r²SCAN", "program": "our DFT code", "energy_above_hull_meV_per_atom": 44, "magnetic_order": "none"}, "run_times": {"this_property": ["Our DFT code, r²SCAN single point with Bader charges (10 atoms, 400 k-points): 14 s on 4 vCPUs (AMD EPYC)."]}}